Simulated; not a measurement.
{"formula": "Mn2InO5", "space_group": "Pbam", "property": "a calculation that gave no result", "of": {"calculation": "magnetocrystalline anisotropy", "settings": {"functional": "r2SCAN", "self-consistent": false}}, "method": {"name": "magnetocrystalline anisotropy, for the crystal as relaxed in r²SCAN+U (U = 1.7 eV on Mn)", "program": "dft"}, "notes": ["The remaining notes are on the crystal's structure and ground state.", "In our tests on oxides, the gap in r²SCAN with a U missed measured ones by 0.5 eV on average, and was about as often too wide as too narrow.", "r²SCAN+U can choose the wrong magnetic order, or give one to a crystal that really has none."], "structure": {"cell": {"a": 7.627, "b": 8.02, "c": 5.62}, "sites": [["Mn", "4e", 0, 0, 0.2437], ["Mn", "4g", 0.1044, 0.3434, 0], ["In", "4h", 0.1537, 0.6469, 0.5], ["O", "4f", 0, 0.5, 0.2369], ["O", "4g", 0.1294, 0.9014, 0], ["O", "4h", 0.1432, 0.9174, 0.5], ["O", "8i", 0.1398, 0.1919, 0.2501]], "relaxed_in": "r²SCAN+U (U = 1.7 eV on Mn)", "starting_structure": "a calculated one from the Materials Project"}, "ground_state": {"method": "r²SCAN+U", "program": "dft", "energy_above_hull_meV_per_atom": 6, "magnetic_order": "antiferromagnetic"}, "notes_on_the_results": {"notes": ["The anisotropy is not settled, since the spins' response to spin–orbit coupling comes out unstable. An unstable response may be the method's fault, or the calculated collinear order may be no minimum."]}, "run_times": {"this_calculation": ["r²SCAN single point with force-theorem magnetic anisotropy, stopped by an error, 3 runs (32 atoms, 36 k-points, spin-polarised): 60 s to 2.1 min each on 16 vCPUs (AMD EPYC), summing to 4.2 min."]}}